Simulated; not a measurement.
{"formula": "CrMnCo2", "space_group": "P4/mmm", "property": "magnetic ground state among collinear orders", "method": {"name": "r²SCAN", "program": "dft", "known_error": "On metals of V to Ni other than oxides and halides in our tests, it told rightly whether a magnet has a net moment or is an antiferromagnet in 82 of 96, made strong magnets' net moments 14% too large on average, and gave moments to 13 of 22 that have no magnetic order. Its competing phases and elements may have used any of our builds. Put on one zero, their energies agreed within 0.13 meV per atom in nine of ten, but about one magnetic run in fifty ended in another state."}, "notes": ["The moments are spins alone, and a site's is that within a sphere whose radius is about 0.4 of its atom's shortest bond.", "The polarisation is averaged over about 0.1 eV.", "Moments that are too large can reverse the polarisation's sign, as they do in iron.", "r²SCAN puts the magnetic metals Cr, Fe and Co too low in energy beside many of their compounds, so one that has been made can seem unstable, most of all where that element is among its competing phases.", "In our tests r²SCAN made most magnetic metals' net moments too large, a few by over half. A weak moment can be several times too large, and even a large one may not be real."], "caution": "Some of these results are doubtful; see the notes after them.", "structure": {"cell": {"a": 4.012, "c": 2.843}, "sites": [["Cr", "1a", 0, 0, 0], ["Mn", "1c", 0.5, 0.5, 0], ["Co", "2e", 0, 0.5, 0.5]], "relaxed_in": "r²SCAN", "starting_structure": "a calculated one from the Alexandria database"}, "values": {"magnetic_order": "ferromagnetic", "kind_of_order_is_decided_in_this_method": true, "net_moment_μB_per_formula_unit": 7.04, "magnetisation_T": 1.79, "site_moments_μB": {"Cr": 1.57, "Mn": 3.06, "Co": 1.29}, "spin_polarisation_at_fermi_level_percent": 91, "list_of_orders": [{"order": "parallel spins", "energy_meV_per_magnetic_atom": 0}, {"order": "Cr opposed to Mn and Co (spins opposed in all of the Co–Cr pairs at 2.46 Å, none of the Co–Mn pairs at 2.46 Å and all of the Cr–Mn pairs at 2.84 Å) (2.5 μB on Cr)", "energy_meV_per_magnetic_atom": 78}, {"order": "spins opposed in half of the Co–Cr pairs at 2.46 Å, half of the Co–Mn pairs at 2.46 Å and all of the Cr–Mn pairs at 2.84 Å (2.1 μB on Cr)", "energy_meV_per_magnetic_atom": 190}, {"order": "Cr opposed to Mn (spins opposed in none of the Co–Cr pairs at 2.46 Å, all of the Co–Mn pairs at 2.46 Å and all of the Cr–Mn pairs at 2.84 Å) (2.3 μB on Cr)", "energy_meV_per_magnetic_atom": 196}]}, "ground_state": {"method": "r²SCAN", "program": "dft", "energy_above_hull_meV_per_atom": 169}, "notes_on_the_results": {"notes": ["By their coarse meshes of k-points, the list's energies can be several meV off.", "The crystal's relaxation moved far from the starting structure.", "The crystal's relaxation began in space group Cmmm with 4 atoms in the primitive cell, and ended within 0.03 Å of the higher symmetry of space group P4/mmm.", "Another structure of this formula, one from Alexandria in space group P4/mmm too, with much the same sites but 4% larger in volume, lies 28 meV per atom below the crystal.", "This is the lowest state found from 23 collinear starts. The list's distances and energies, per Cr or Mn or Co atom, are from rougher runs with fewer k-points, on one structure close to the final one. One opposed order ends in a cell of another shape, which differs from this one by a strain of up to 11%, and lies 16.5 meV per Cr or Mn or Co atom above this state. That isn't a coupling of the spins. The list leaves out further states, from +202 up."]}}